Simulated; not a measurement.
{"formula": "Bi2FeO(SeO3)2Cl3", "space_group": "P2_1/m", "property": "altermagnetism and spin splitting", "method": {"name": "r²SCAN+U+rVV10 (U = 2.5 eV on Fe)", "program": "dft", "known_error": "Its classing of a given order agreed with a second analysis for all 137 antiferromagnets in our tests, and r²SCAN overstated the largest splitting by 40% in the one metal that we set against photoemission (Yang et al., arXiv:2405.12575)."}, "notes": ["These values belong to the calculated collinear order, which may well not be the real one, and another order would have others.", "The remaining notes are on the crystal's structure and ground state.", "In our tests on oxides, the gap in r²SCAN with a U missed measured ones by 0.5 eV on average, and was about as often too wide as too narrow.", "r²SCAN+U+rVV10 can choose the wrong magnetic order, or give one to a crystal that really has none."], "caution": "Some of these results are doubtful; see the notes after them.", "structure": {"cell": {"a": 8.518, "b": 7.123, "c": 8.599, "beta": 107.11}, "sites": [["Bi", "2e", 0.2176, 0.25, 0.7717], ["Bi", "2e", 0.3083, 0.25, 0.2605], ["Fe", "2a", 0, 0, 0], ["Se", "2e", 0.7584, 0.25, 0.6781], ["Se", "2e", 0.8935, 0.25, 0.2889], ["Cl", "2e", 0.48, 0.25, 0.0275], ["Cl", "4f", 0.3824, 0.0142, 0.6182], ["O", "2e", 0.099, 0.25, 0.3759], ["O", "2e", 0.1059, 0.25, 0.0187], ["O", "2e", 0.934, 0.25, 0.6288], ["O", "4f", 0.1294, 0.5616, 0.8436], ["O", "4f", 0.2068, 0.562, 0.185]], "relaxed_in": "r²SCAN+U+rVV10 (U = 2.5 eV on Fe)", "starting_structure": "a measured one from the Crystallography Open Database"}, "values": {"is_altermagnet": true, "largest_spin_moment_within_a_sphere_μB": 3.97, "wave_type": "d", "mean_splitting_in_the_top_1_eV_of_filled_states_eV": 0.034, "mean_splitting_in_the_bottom_1_eV_of_empty_states_eV": 0.01, "largest_splitting_in_those_filled_states_eV": 0.231, "is_clearly_below_other_sorts_of_order": false, "best_other_order_less_best_altermagnet_meV_per_magnetic_atom": 0.0}, "ground_state": {"method": "r²SCAN+U+rVV10", "program": "dft", "energy_above_hull_meV_per_atom": 0, "magnetic_order": "antiferromagnetic"}, "notes_on_the_results": {"notes": ["In the calculated order, spins are opposed in all of the Fe–Fe pairs at 3.56 Å. The real crystal's pattern can be another.", "It is an altermagnet, of d-wave type. No translation or inversion takes one spin's atoms to the other's, but a twofold screw rotation does. So the two spins' bands are split, with a sign that changes across two surfaces through Γ. Of the orders that were searched, the best that isn't an altermagnet lies within 0.5 meV per Fe of it, which is too close to rank. That compares the best order of each sort on the structure and k-points of the search's rougher runs, and so leaves out what each gains by relaxing. The two oppose about the same shares of the near pairs of spins, so a list of orders by those shares may show them as one. An order that alternates from cell to cell is no altermagnet. For each of the 7 distinct ways to double the cell, the one that is most like this order was also run, with no atom moved from this order's own relaxed structure. The lowest of those, which alternates across the (100) planes, lies within 0.5 meV per Fe of it, which is too close to rank. The energy that is given for the best other order counts the lowest of the doubled cells too.", "The splittings leave out spin–orbit coupling, and are between each band and the same band of the other spin at its k-point. A mean splitting is over a mesh of 251 k-points that is skewed to keep off the planes where symmetry allows no splitting. The largest splitting found in the top 1 eV of the filled states is 0.23 eV, between −0.63 and −0.40 eV from the valence top, at a point near k = (0.04, 0.37, −0.24). Bands are paired in order of energy, which understates a splitting where they cross. Here k is in the reciprocal axes of the conventional cell."]}, "run_times": {"this_property": ["r²SCAN+U+rVV10 single point with band energies (30 atoms, 90 k-points, bands at 125 k-points, spin-polarised): 89 s on 16 vCPUs (AMD EPYC).", "r²SCAN+U+rVV10 single point, 8 runs (spin-polarised): from 22 s to 47 s (both of those: 60 atoms, 24 k-points) on 16 vCPUs (AMD EPYC), summing to 4.7 min.", "Together these used 99 vCPU-minutes."]}}